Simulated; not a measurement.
{"formula": "Cu3AsS4", "space_group": "Pmn2_1", "property": "a calculation that gave no result", "of": {"calculation": "a search for hops corrected in HSE06", "settings": {"ion": "Cu", "by": "interstitial", "directions": 1}}, "method": {"name": "a search for hops corrected in HSE06, for the crystal as relaxed in r²SCAN", "program": "dft"}, "notes": ["The remaining notes are on the crystal's structure and ground state.", "r²SCAN puts Cu's and Ag's filled d levels too high, so such a compound's gap is typically 0.6 to 1.1 eV too narrow, and can close."], "structure": {"cell": {"a": 7.373, "b": 6.407, "c": 6.127}, "sites": [["Cu", "2a", 0, 0.1595, 0], ["Cu", "4b", 0.2494, 0.3285, 0.5047], ["As", "2a", 0, 0.83, 0.498], ["S", "2a", 0, 0.1575, 0.3719], ["S", "2a", 0, 0.8268, 0.8646], ["S", "4b", 0.2489, 0.6626, 0.3747]], "relaxed_in": "r²SCAN", "starting_structure": "a measured one from the Crystallography Open Database"}, "ground_state": {"method": "r²SCAN", "program": "dft", "energy_above_hull_meV_per_atom": 24, "magnetic_order": "none"}, "notes_on_the_results": {"notes": ["No barrier is given for interstitial Cu, since HSE06's saddle wasn't reached in 10 steps. The search ran in the learned potential PET-MAD, in a supercell of 64 atoms that repeats every 11.5 Å, with the crystal's lattice held. The interstitial is made by adding Cu⁺, against a uniform background charge. The lattice is r²SCAN's, and HSE06's own could give another barrier. As the potential relaxes it, without DFT, the interstitial can rest in several forms. Form A is at (0.00, 0.49, 0.20), with 3 S at 2.41 Å, 3 more S at 2.91 to 2.96 Å, 1 As at 2.97 Å and 5 Cu at 2.49 to 2.84 Å. Form B, which is 0.02 eV higher, is a pair of Cu atoms 2.43 Å apart that share one Cu2 site. Form C, which is 0.04 eV higher, is at (0.13, 0.40, 0.16), with 3 S at 2.21 to 2.30 Å and 3 Cu at 2.44 Å. Form D, which is 0.09 eV higher, is at (0.25, 0.00, 0.28), with 3 S at 2.27 to 2.31 Å, 2 As at 2.71 to 2.82 Å and 4 Cu at 2.56 to 2.67 Å. In HSE06, with the potential's correction for the cell's size, form A is the lowest, and form C is 0.08 eV higher, form B is 0.08 eV higher and form D is 0.13 eV higher. Energies are counted from the interstitial's lowest form, and the potential's values, with the same correction for the cell's size, are in brackets. Those values, all of the potential's other figures below and the lengths of the hops come from structures that the potential relaxed and DFT didn't. The interstitial's hops calculated in HSE06 are one from form B to form C, in which 2 atoms move together, by 1.22 and 0.87 Å, with its saddle at 0.12 eV (0.05); one from form B to form C, in which 2 atoms move together, by 1.59 and 1.16 Å, at 0.25 eV (0.06). DFT's steps broke off before they had settled the saddle at 0.25 eV, so that energy is only the last step's, and is no result. The potential's own energies, on structures that it relaxed and DFT didn't, give 0.06 eV. DFT has no energy for the saddle that limits the path, so none of its figures counts as a value. In the supercell the potential has 0.07 eV for the saddle that limits its own easiest path, and on the same structures, with no atom moved, a second potential, PET-OMat, has 0.14 eV."]}, "run_times": {"this_calculation": ["HSE06 single point (16 atoms, 24 k-points): 21 s on 16 vCPUs (AMD EPYC).", "HSE06 single point, 29 runs (65 atoms, 4 k-points, charged cell): 41 to 77 s each on 32 vCPUs (AMD EPYC), summing to 30 min.", "r²SCAN single point, 3 runs: from 10 s (16 atoms, 24 k-points) to 41 s (65 atoms, 4 k-points, charged cell) on 4 vCPUs (AMD EPYC), summing to 83 s.", "r²SCAN single point, 9 runs (65 atoms, 4 k-points, charged cell): 13 to 16 s each on 16 vCPUs (AMD EPYC), summing to 2.2 min.", "The learned potential PET-MAD, relaxations and nudged elastic bands for an interstitial's hops, then single points of the smaller cell in PET-OMat (65 atoms, at least 26 paths, minima and saddles relaxed again with 257 atoms): 43 min on 16 vCPUs (AMD EPYC).", "The learned potential PET-MAD, finite-difference Hessian to precondition DFT's steps, 6 runs (65 atoms): 59 to 66 s each on 4 vCPUs (AMD EPYC), summing to 6.2 min.", "Together these used 29 vCPU-hours."]}}